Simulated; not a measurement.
{"formula": "Cs2Ru(NO)Cl5·2H2O", "space_group": "P2_1/c", "property": "point defect", "of": {"defect": "O vacancy", "site": ["O", "4e", 0.4929, 0.5614, 0.1698]}, "method": {"name": "r²SCAN supercell at one k-point, searched from several starting structures in PBEsol, corrected for its size, and set against HSE06's band edges", "program": "VASP 6.6.1, with our DFT code for the band edges and the permittivity, and pydefect 0.10.1 for the correction", "known_error": "Seven anion vacancies' levels were 0.6 eV from measured ones on average; formation energies were 0.5 eV off for Schottky and Frenkel pairs, nearly all in halides, and a like calculation of neutral oxygen vacancies was 0.8 eV off."}, "notes": ["The remaining notes are on the crystal's structure and ground state.", "The gap in r²SCAN is typically 20 to 30% too narrow, by our tests."], "caution": "Some of these results are doubtful; see the notes after them.", "structure": {"cell": {"a": 11.91, "b": 7.057, "c": 16.197, "beta": 103.85}, "sites": [["Cs", "4e", 0.047, 0.0374, 0.3404], ["Cs", "4e", 0.3402, 0.6523, 0.4168], ["Ru", "4e", 0.2931, 0.1587, 0.5971], ["O", "4e", 0.1415, 0.1935, 0.0436], ["O", "4e", 0.2304, 0.656, 0.7478], ["O", "4e", 0.4929, 0.5614, 0.1698], ["N", "4e", 0.4134, 0.0286, 0.6409], ["H", "4e", 0.0898, 0.1429, 0.078], ["H", "4e", 0.1271, 0.1158, 0.9911], ["H", "4e", 0.2195, 0.7734, 0.1951], ["H", "4e", 0.2561, 0.533, 0.733], ["Cl", "4e", 0.0516, 0.5318, 0.3816], ["Cl", "4e", 0.1794, 0.6214, 0.0594], ["Cl", "4e", 0.2335, 0.1801, 0.7269], ["Cl", "4e", 0.3313, 0.1617, 0.4593], ["Cl", "4e", 0.3888, 0.0439, 0.1253]], "relaxed_in": "r²SCAN", "starting_structure": "a measured one from the Crystallography Open Database"}, "values": {"stable_charges": null, "transition_levels": null, "formation_energy_with_fermi_level_at_valence_band_top_eV": null, "formation_energy_with_fermi_level_in_mid_gap_eV": null}, "ground_state": {"method": "r²SCAN", "program": "our DFT code", "energy_above_hull_meV_per_atom": 15, "magnetic_order": "none"}, "notes_on_the_results": {"notes": ["Charges from +2 to −2 were calculated, in a supercell of 128 atoms whose images lie 13.8 Å apart. There, at one mean-value k-point, away from Γ, VASP relaxed nine defect structures with PBEsol, and then, with r²SCAN, the best at each charge that the defect held. A relaxation stops, often at its first step in the second functional, once it is predicted to gain under 4 meV more in the first or 8 meV in the second, and that gain is counted. One that runs out of steps may have up to 50 meV left. The size correction (after Kumagai and Oba) uses a static permittivity taken as 5.1 to 5.7 by axis. In our DFT code's perturbation theory with r²SCAN a polar vibration is too near zero in frequency to fix the permittivity, and that vibration is taken as real and very soft. Of two sites it is on the one that is lowest at a charge of +2, by 0.61 eV in PBEsol. Its other charges were started only there, and on another site its levels may differ.", "The band edges are HSE06's, by our DFT code, 3.5 eV apart. Aligned by the mean electrostatic potential, HSE06's valence-band top lies 0.87 eV below r²SCAN's, and its conduction-band bottom 0.37 eV above r²SCAN's, whose gap is 2.24 eV with the supercell's settings. Unless it is said below, a deep level stays put while those edges move, so its depth changes by that edge's shift.", "The defect's levels aren't settled, since at a charge of −1 and −2 a run didn't finish or didn't settle.", "The study goes on without counting those runs of the defect, so none of the numbers below is settled. That leaves no calculated state at a charge of −1 and −2, though one there may be stable. It may lie far lower, so any formation energy below may be far too high, and any charge beyond those that were calculated is a guess. The states that are counted give no level in the gap.", "At a charge of 0, its nearest N (at first 1.14 Å away) moves about 0.15 Å inwards.", "Formation energy, not settled: 1.86 eV with the Fermi level in mid-gap (1.86 eV at the valence-band top and 1.86 eV at the conduction-band bottom), with a chemical potential, counted from the element at 0 K, of −0.48 eV for O, in equilibrium with solid CsCl from the Materials Project, solid RuO₂ from the Materials Project, solid Cs₂RuCl₆ (structure by analogy) and solid CsNO₃. By these energies the crystal can't form from Cl₂, H₂, N₂ and O₂ at 1000 K and 1 bar (−1.20 eV for Cl, −0.71 eV for H, −1.03 eV for N and −1.10 eV for O), so, of the growths that its competing phases allow, the one that needs the least of those gases is taken, whether or not it is the best. These energies put the crystal 15 meV per atom above its competing phases of other formulas, which is within the functional's error, so it is taken as level with them, which narrows the chemical potentials' range or fixes them.", "At a charge of −1 and −2 at least one starting structure didn't settle, or rearranged the whole cell, and is left out. It didn't settle on every site, so a lower one may have been missed."]}, "run_times": {"this_property": ["Our DFT code, r²SCAN single point (64 atoms, 8 k-points): 34 s on 4 vCPUs (Intel Xeon 6975P-C).", "Our DFT code, HSE06 single point with band energies (64 atoms, 4 k-points, bands at 1 k-point): 5.7 min on 32 vCPUs (Intel Xeon).", "Our DFT code, r²SCAN single point with band energies (64 atoms, 18 k-points, bands at 4 k-points): 27 s on 16 vCPUs (Intel Xeon).", "Our DFT code, r²SCAN DFPT Γ-point phonons, permittivity and Born charges with their ground state (64 atoms, 12 k-points, further k-points of its own for the field's response): 8.3 min on 16 vCPUs (Intel Xeon).", "pydefect, finite-size charge corrections, 5 runs: 2 to 3 s each on 4 vCPUs (AMD EPYC), summing to 12 s.", "Its runs, timed or not, include those on the perfect crystal, and any on an element, but not those behind its hull of competing phases."]}}